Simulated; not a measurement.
{"formula": "Pt2MnGe", "space_group": "Cmcm", "property": "Bader charges", "method": {"name": "r²SCAN, with Bader's analysis of the density", "program": "our DFT code", "known_error": "In our tests on over 100 crystals, our DFT code's and VASP's mean charges of an element differed by 0.01 e in the median, and by about 0.3 e at most, in perchlorates, where our DFT code's match a calculation with all the electrons."}, "notes": ["A Bader charge is not an oxidation state: in a salt it's usually smaller, and in an alloy it also counts how the atoms share the space.", "Our own script averages the atoms' charges, and gives any maximum of the density on a bond between two like atoms of a non-metal or metalloid to those atoms.", "Electrons between the atoms, as in an electride, count as an atom's unless the density has a maximum there.", "The values leave out spin–orbit coupling.", "The remaining notes are on the crystal's structure and ground state.", "r²SCAN can give a metal moments that are too large, or that the real one lacks, and can choose the wrong order."], "caution": "The crystal's structure or ground state is in some doubt; see the notes after the results.", "structure": {"cell": {"a": 3.367, "b": 10.52, "c": 7.067}, "sites": [["Pt", "8f", 0, 0.1277, 0.0427], ["Mn", "4c", 0, 0.4704, 0.25], ["Ge", "4c", 0, 0.7443, 0.25]], "relaxed_in": "r²SCAN", "starting_structure": "a calculated one from the Alexandria database"}, "values": {"mean_charges_e": {"Pt": -0.8, "Mn": 1.05, "Ge": 0.55}, "mean_basin_volumes_Å3": {"Pt": 19.5, "Mn": 11.0, "Ge": 12.6}}, "ground_state": {"method": "r²SCAN", "program": "our DFT code", "energy_above_hull_meV_per_atom": 79, "magnetic_order": "ferromagnetic", "kind_of_order_is_decided_in_this_method": false}, "notes_on_the_results": {"notes": ["The remaining notes are on the crystal's structure and ground state.", "The magnetic order is undecided, since the lowest states are too close to rank with confidence."]}, "run_times": {"this_property": ["Our DFT code, r²SCAN single point with Bader charges (8 atoms, 800 k-points, spin-polarised): 30 s on 16 vCPUs (AMD EPYC)."]}}